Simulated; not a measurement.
{"property": "core-level binding energies and their shifts (XPS)", "surface": "bare monoclinic ZrO₂(-111)", "species": "SiMe3(NHSiMe3) (hexamethyldisilazane), adsorbed whole. Its N is bonded to 1 Zr of the surface. It donates 1 hydrogen bond.", "structure_from": "r²SCAN+rVV10 in our DFT code relaxed it, after a search with a learned potential. It's the lowest structure found in which the adsorbate stays whole, but the search also met a lower product of a reaction. In that functional it lies at -1.38 eV from the clean slab and the free adsorbate.", "series": ["Core levels after adsorption of trimethylsilyl compounds, Me3SiX, on bare monoclinic ZrO₂(-111), changing the group X", "Core levels after adsorption of SiMe3(NHSiMe3) on bare oxides, changing the oxide", "Core levels after adsorption of SiMe3(NHSiMe3) on monoclinic ZrO₂(-111), changing how the surface is ended"], "slab": "The slab was cut from the bulk crystal, with 3 trilayers, of which the lowest is held. Its back is bare and relaxed. Here its cell has 72 O, 36 Zr, 2 Si, 6 C, 19 H and N in all, on 1.33 nm², which makes 0.75 of the added species per nm².", "definition": "A binding energy is the energy that takes one electron out of that atom's core shell, with the other electrons relaxed and the nuclei held, as in the main line of an X-ray photoelectron spectrum (XPS). It counts from the clean face's vacuum level, with the substrate's own lines held where they are on the clean face, as spectra are aligned in practice. A measured spectrum counts from the sample's Fermi level, and so lies several eV lower, so it's the distances between the lines here, the substrate's included, that compare with one. A shift is this line less the other, so that a positive one is a higher binding energy. Its initial-state part is the change in the depth of the shell's Kohn–Sham level without a hole, and its final-state part is the rest, which is negative where the hole is better screened. Satellites, multiplets and vibrations are left out.", "method": "Plane-wave PAW DFT in VASP 6.6.1, in r²SCAN, HSE06 and PBEsol, all on that one structure, with a cutoff of 450 eV, real-space projectors, Gaussian smearing of 0.05 eV, the Γ point, and the Coulomb kernel cut off across the vacuum. The PAW files are O, Zr_sv, Si_GW, C, H and N_GW. Each energy is the difference of two self-consistent total energies, with and without the hole (ΔSCF). The hole is spherical and has no spin, and the rest of the core is frozen. The runs have no spin. The electron leaves the slab. Our own classical correction turns the thin slab, with a hole in every cell, into a thick solid with one hole. It treats the hole as a charge in a layered dielectric (after Komsa and Pasquarello, Phys. Rev. Lett. 110, 095505, 2013), whose permittivity is the slab's own answer to a field in r²SCAN. With a hole the bands' fillings are held, with few or no empty bands, so VASP's warnings of too few bands and of their order are expected. The energy is minimised until a step gains under 3 meV, or for at most 16 steps (twice, if those still gain over 30), in PBEsol from the ground state's orbitals, and then in each other functional from the last one's. That aims at the state which grows out of the ground state, though where the hole pulls an empty level down, electrons can drift into it. Charges are Bader's, from critic2, and count the hole's own. They're only a rough guide to a shift, since a hole makes its atom's basin swell, and the border between two atoms of one element moves easily. So a species' gain of Bader electrons overstates what the hole draws from the slab, most of all where its atom is bonded to the surface. A bond here is a distance within about 0.4 Å of the sum of two covalent radii.", "scale": "The calculation gives only differences, so each functional is made to match one measured line of each element, which no shift depends on: Si 2p3/2 at 107.1 eV in SiH4 gas (our estimate from the 107.3 eV that Ozaki et al., 2016 give for Si 2p, which we take for the doublet's centre); N 1s at 405.52 eV in NH3 gas (as given by Jana and Herbert, 2023); C 1s at 290.84 eV in CH4 gas (as given by Wang and Chong, 2025); Zr 3d5/2 at 178.8 eV from the Fermi level in zirconium (as given by the X-Ray Data Booklet), with HSE06 made to match r²SCAN on ZrCl4 gas instead; O 1s at 539.9 eV in H2O gas (as given by Ozaki et al., 2016). ", "known_errors": "Our lab check was on OH, water and small molecules on oxides, half of them on TiO₂. r²SCAN missed 14 measured shifts between two lines of one element in one sample by 0.30 eV on average, or 11% of their mean size (HSE06 by 0.31 eV and PBEsol by 0.29 eV), and by 1.1 at most, and had the right sign in 14 of the 14 of 0.2 eV or more. It missed 4 distances between lines of unlike elements by 0.34 eV on average, or 0.16% (HSE06 by 0.26 eV and PBEsol by 0.53 eV), and by 0.5 at most. That met our own marks. It had no case like this one, with such a species on this sort of substrate, so these values' errors may be larger. A transition metal's own line in a compound is less sure: r²SCAN missed 6 measured shifts of Ti, Cr, Fe and Co between gases by 0.45 eV on average, or 18% (HSE06 by 0.30 eV). The scale of Zr is set in a metallic crystal, and carries over to other materials less well. On such scales r²SCAN's binding energies of gases were off from measurements by -0.1 to +0.1 eV for Sn, -1.2 to -0.3 eV for Ti, -1.1 to -0.3 eV for Cr, +0.3 to +0.4 eV for Fe and +0.2 to +0.9 eV for Co (at most 0.3%), and no other element was tested. A distance between such a line and another element's has that error too, and shifts between like compounds should be surer. On the molecules by which we chose the PAW files, r²SCAN's shifts differed on average from those of all-electron PySCF, whose whole core relaxes, by 0.18 eV for Si (7%; 6 molecules; 0.11 eV in the final-state part alone), 0.04 eV for N (1%; 8 molecules; 0.02 eV in the final-state part alone), 0.05 eV for C (1%; 10 molecules; 0.03 eV in the final-state part alone), 0.05 eV for Zr (2%; 4 molecules; 0.05 eV in the final-state part alone) and 0.03 eV for O (2%; 8 molecules; 0.05 eV in the final-state part alone). In tests on a few insulators and semiconductors, a line moved by 0.03 eV on average and 0.16 at most with the holes twice as far apart, at the same coverage (21 holes, in PBEsol); by 0.03 eV on average and 0.10 at most with a thicker slab (9 holes, in PBEsol); by 0.01 eV on average and 0.08 at most with a finer k-mesh (15 holes, in PBEsol); by 0.03 eV on average and 0.13 at most with a cutoff of 600 eV and exact projectors (9 holes, in r²SCAN). Between our thin slabs of one compound, the distance of the substrate's own lines from each other varies by up to about 0.4 eV (0.7 in SrTiO₃). No shift of a surface species from a free molecule was checked against measurements, and such a one also has the error of the face's vacuum level. The lines are for this coverage, and include the field of the species in the other cells. In three PBEsol tests outside metals, a quarter of the coverage moved a line by 0.14 to 0.37 eV, or 14 to 27% of the species' change to the vacuum level. A line also depends on its structure: bonds 0.02 Å shorter moved one molecule's Hf 4f by 0.22 eV.", "substrate": {"about": "Its own lines are of a hole on one atom near the clean slab's middle, which is only 4 Å under its outermost atoms, moved by their initial-state shifts to the mean of that element's atoms there.", "binding_energy_eV": {"Zr 3d5/2": {"r²SCAN": 186.73, "HSE06": 186.76, "PBEsol": 186.43}, "O 1s": {"r²SCAN": 535.15, "HSE06": 535.18, "PBEsol": 535.34}}, "standard_deviation_of_those_atoms'_levels_in_r²SCAN_eV": {"Zr": 0.09, "O": 0.29}, "electronic_permittivity_in_the_slab's_middle_in_r²SCAN": 4.9, "change_of_the_vacuum_level_from_the_clean_face's_in_r²SCAN_eV": -0.75}, "lines": [{"line": "Si 2p3/2", "atom": "Si1", "which_is": "Si in SiMe3(NHSiMe3), bonded to N and 3 C", "atoms_like_it_with_itself": 2, "bond_lengths_ang": {"N": [1.79], "C": [1.86, 1.87, 1.88]}, "height_over_the_clean_face's_outermost_heavy_atom_ang": 2.7, "binding_energy_eV": {"r²SCAN": 106.02, "HSE06": 106.05, "PBEsol": 105.97}, "shifts": [{"from": "free SiMe3(NHSiMe3)'s Si bonded to N and 3 C", "eV": {"r²SCAN": 0.12, "HSE06": 0.14, "PBEsol": 0.09}, "initial-state_part_in_r²SCAN_eV": 1.15, "final-state_part_in_r²SCAN_eV": -1.03}], "in_r²SCAN": {"bader_charge_without_and_with_the_hole_e": [2.85, 2.08], "species'_gain_of_bader_electrons_with_the_hole": 0.12, "range_of_the_like_atoms'_initial-state_shifts_from_this_one_eV": [0.0, 0.2], "correction_for_the_hole's_images_already_included_eV": 2.82}}, {"line": "N 1s", "atom": "N2", "which_is": "N in SiMe3(NHSiMe3), bonded to H and 2 Si, and to Zr of the surface", "atoms_like_it_with_itself": 1, "bond_lengths_ang": {"H": [1.03], "Si": [1.78, 1.79], "surface Zr": [2.63]}, "hydrogen_bonds": ["donated to O, 2.05 Å from the H"], "height_over_the_clean_face's_outermost_heavy_atom_ang": 1.8, "binding_energy_eV": {"r²SCAN": 403.27, "HSE06": 403.33, "PBEsol": 403.33}, "shifts": [{"from": "free SiMe3(NHSiMe3)'s N bonded to H and 2 Si", "eV": {"r²SCAN": 0.17, "HSE06": 0.21, "PBEsol": 0.14}, "initial-state_part_in_r²SCAN_eV": 1.52, "final-state_part_in_r²SCAN_eV": -1.35}], "in_r²SCAN": {"bader_charge_without_and_with_the_hole_e": [-1.97, -1.58], "species'_gain_of_bader_electrons_with_the_hole": 0.15, "correction_for_the_hole's_images_already_included_eV": 2.71}}, {"line": "C 1s", "atom": "C3", "which_is": "C in SiMe3(NHSiMe3), bonded to 3 H and Si", "atoms_like_it_with_itself": 6, "bond_lengths_ang": {"H": [1.09, 1.09, 1.1], "Si": [1.88]}, "height_over_the_clean_face's_outermost_heavy_atom_ang": 4.2, "binding_energy_eV": {"r²SCAN": 289.6, "HSE06": 289.64, "PBEsol": 289.62}, "shifts": [{"from": "free SiMe3(NHSiMe3)'s C bonded to 3 H and Si", "eV": {"r²SCAN": 0.01, "HSE06": 0.03, "PBEsol": -0.02}, "initial-state_part_in_r²SCAN_eV": 0.93, "final-state_part_in_r²SCAN_eV": -0.92}], "in_r²SCAN": {"bader_charge_without_and_with_the_hole_e": [-0.77, -1.38], "species'_gain_of_bader_electrons_with_the_hole": 0.11, "range_of_the_like_atoms'_initial-state_shifts_from_this_one_eV": [-0.23, 0.39], "correction_for_the_hole's_images_already_included_eV": 2.97}}, {"line": "Zr 3d5/2", "atom": "Zr4", "which_is": "surface Zr bonded to 6 O, and to N of the species", "atoms_like_it_with_itself": 1, "bond_lengths_ang": {"O": [2.02, 2.06, 2.13, 2.24, 2.26, 2.29], "species N": [2.63]}, "height_over_the_clean_face's_outermost_heavy_atom_ang": -0.8, "binding_energy_eV": {"r²SCAN": 186.65, "HSE06": 186.69, "PBEsol": 186.33}, "shifts": [{"from": "the substrate's own line", "eV": {"r²SCAN": -0.08, "HSE06": -0.08, "PBEsol": -0.1}, "initial-state_part_in_r²SCAN_eV": -0.09, "final-state_part_in_r²SCAN_eV": 0.01}], "in_r²SCAN": {"bader_charge_without_and_with_the_hole_e": [2.64, 2.68], "correction_for_the_hole's_images_already_included_eV": 2.37}}], "agreement_of_the_functionals": {"shifts_whose_sign_they_agree_on": 1, "shifts_whose_sign_they_disagree_on": 0, "other_shifts_within_0.1_eV_of_zero_in_one_or_more": 3, "their_mean_span": "0.05 eV, where the shifts are nearly zero"}, "clean_face's_top_atoms'_binding_energies_in_r²SCAN_eV": ["Zr bonded to 6 O, 1.4 Å deep: 186.75", "Zr bonded to 7 O, 1.4 Å deep: 186.50"], "structure": {"about": "In Å, with z along the outward normal. The atoms with lines are numbered, and the rest of the species and the slab's nearest atoms follow.", "cell_ang": [[11.97, 0.0, 0.0], [-4.981, 11.115, 0.0], [0.0, 0.0, 24.0]], "atoms": ["Si1 0.00 0.00 0.00", "N2 0.20 -1.52 -0.92", "C3 -0.91 -3.09 1.47", "Zr4 0.56 -1.44 -3.52", "C 0.81 -0.16 1.68", "H 1.87 -0.43 1.58", "H 0.77 0.80 2.19", "H 0.34 -0.90 2.33", "C 0.89 1.46 -0.79", "H 1.64 1.14 -1.51", "H 1.41 2.05 -0.03", "H 0.16 2.14 -1.25", "C -1.82 0.36 0.16", "H -2.37 -0.44 0.65", "H -2.29 0.57 -0.81", "H -1.94 1.26 0.78", "C 0.29 -4.51 -0.84", "Si -0.69 -2.97 -0.39", "C -2.44 -2.91 -1.08", "H -0.39 -5.31 -1.17", "H 0.81 -4.91 0.04", "H 1.04 -4.29 -1.60", "H 0.05 -3.15 2.00", "H -1.49 -2.27 1.91", "H -1.45 -4.02 1.67", "H -2.72 -3.83 -1.60", "H -2.59 -2.03 -1.72", "H -3.19 -2.80 -0.29", "H 1.19 -1.78 -0.97", "O 2.18 -2.33 -2.69", "O 1.50 -2.23 -5.17", "O 1.87 0.23 -3.65", "O -0.60 -3.36 -3.33", "O -0.59 0.47 -3.18", "O -1.31 -1.35 -4.84", "O -3.54 1.36 -2.71", "O 2.00 -4.84 -3.84", "O -3.67 -1.12 -3.85", "Zr -2.52 -2.93 -4.13", "Zr 0.63 2.01 -3.85", "Zr -0.03 -5.41 -3.86", "O -1.24 -6.96 -3.14", "O -4.46 -3.47 -3.71", "O 0.01 4.08 -3.23", "O -4.20 -6.01 -2.70", "O 2.67 2.57 -3.81", "Zr 3.20 -3.15 -4.16", "O -2.10 -4.95 -4.65", "Zr -2.45 0.55 -4.17", "Zr 3.80 0.77 -4.14", "O 1.21 -7.17 -3.63"]}, "run_times": ["the ground state of a slab in VASP, in PBEsol and then r²SCAN and then HSE06, with its answer to a field (136 atoms): 2,557 s on 16 vCPUs (AMD EPYC).", "a core hole of a slab in VASP, in PBEsol and then r²SCAN and then HSE06, 4 runs (136 atoms): 1,995 to 2,503 s each on 16 vCPUs (AMD EPYC, Intel Xeon)."]}